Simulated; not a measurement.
{"formula": "Ti6MnFe5", "space_group": "Cmmm", "property": "relaxed structure and formation energy", "method": {"name": "r²SCAN", "program": "dft", "known_error": "On alloys and other crystals with few anions or none in our tests, it missed measured formation enthalpies by 0.05 eV per atom and volumes by 1.5% on average. Its competing phases and elements may have used any of our builds. Put on one zero, their energies agreed within 0.13 meV per atom in nine of ten, but about one magnetic run in fifty ended in another state."}, "notes": ["A learned potential took the relaxation's first steps, and DFT finished it. No distortion of lower symmetry was looked for, except any that an order of spins or orbitals brings, so the crystal may be unstable against one.", "The hull is built from a list of measured and predicted phases of these elements, in the same method. Most of those were relaxed by a learned potential and then loosely by DFT, which in a few left the potential's cell as it was.", "In our tests the cohesive energies of 22 transition metals missed by 0.4 eV per atom on average, and a compound carries its elements' errors in proportion.", "The states at the Fermi level are averaged over about 0.1 eV.", "A label such as Ti1 counts that element's sites, in the structure's order.", "The formation energy is relative to ω-Ti (lower in r²SCAN than its usual form), antiferromagnetic δ-Mn (lower in r²SCAN than its usual form) and ferromagnetic bcc Fe.", "Our list of phases has no other structure of this formula, so none was compared.", "r²SCAN puts the magnetic metals Cr, Fe and Co too low in energy beside many of their compounds, so one that has been made can seem unstable, most of all where that element is among its competing phases. In our tests, the formation energies of CoSb, Co₂P, Zr₂Co, HfCo₂, FeGe, FeSi and Cr₃Si lay about 0.1 to 0.2 eV per atom above measured ones, but those of Pt's alloys with Cr or Fe (CrPt₃, FePt, FePt₃ and Fe₃Pt) lay about as far below."], "structure": {"cell": {"a": 4.158, "b": 12.472, "c": 5.882}, "sites": [["Ti", "4k", 0, 0, 0.2485], ["Ti", "8n", 0, 0.334, 0.2492], ["Mn", "2b", 0.5, 0, 0], ["Fe", "2c", 0.5, 0, 0.5], ["Fe", "4i", 0, 0.1676, 0], ["Fe", "4j", 0, 0.1669, 0.5]], "relaxed_in": "r²SCAN", "before_relaxation": {"source": "a calculated one from the Alexandria database", "space_group": "Cmmm", "cell": {"a": 4.177, "b": 12.54, "c": 5.91}, "sites": [["Ti", "4k", 0, 0, 0.2487], ["Ti", "8n", 0, 0.334, 0.2492], ["Mn", "2b", 0.5, 0, 0], ["Fe", "2c", 0.5, 0, 0.5], ["Fe", "4i", 0, 0.1674, 0], ["Fe", "4j", 0, 0.167, 0.5]]}}, "values": {"formation_energy_eV_per_atom": -0.215, "energy_above_hull_meV_per_atom": 0, "cohesive_energy_eV_per_atom": 4.77, "band_gap_eV": 0.0, "states_at_fermi_level_per_eV_per_atom": 0.22, "unenhanced_sommerfeld_coefficient_mJ_per_K2_per_mol_of_atoms": 0.53, "density_g_per_cm3": 6.76, "volume_Å3_per_atom": 12.71, "magnetic_order": "none", "dimensions_of_bonding": 3, "is_polar": false, "nearest_neighbours_Å": {"Ti–Fe": 2.54, "Ti–Mn": 2.54}, "neighbours": {"Ti1": "2 Mn at 2.54 Å, 6 Fe at 2.55 Å and 6 Ti (1 at 2.92, 4 at 2.93 and 1 at 2.96 Å)", "Ti2": "1 Mn at 2.54 Å, 7 Fe (4 at 2.54 and 3 at 2.55 Å) and 6 Ti (3 at 2.93 and 3 at 2.95 Å)", "Mn": "8 Ti at 2.54 Å and 6 Fe (2 at 2.94 and 4 at 2.95 Å)", "Fe1": "8 Ti (4 at 2.54 and 4 at 2.55 Å), 2 Mn at 2.94 Å and 4 Fe at 2.94 Å", "Fe2": "8 Ti (6 at 2.54 and 2 at 2.55 Å), 4 Fe (2 at 2.92 and 2 at 2.94 Å) and 2 Mn at 2.95 Å", "Fe3": "8 Ti at 2.55 Å and 6 Fe at 2.94 Å"}, "lowest_mixture_of_other_formulas": [{"formula": "TiFe", "space_group": "Pm-3m", "share_of_atoms": 0.833, "formation_energy_eV_per_atom": -0.228, "structure_is_from": "the Materials Project"}, {"formula": "TiMn", "space_group": "Pm-3m", "share_of_atoms": 0.167, "formation_energy_eV_per_atom": -0.124, "structure_is_by_analogy": true}], "energy_above_that_mixture_meV_per_atom": -4}, "notes_on_the_results": {"notes": ["The relaxed crystal is itself among the listed phases, one from Alexandria.", "This is the lowest state found from 18 collinear starts. With the two compared states relaxed and with the full k-points, this state lies 44 meV per Mn or Fe atom below the state whose large Mn and Fe spins are parallel."]}, "run_times": {"relaxation_and_ground_state": ["The learned potential PET-OMat, first guess at the structure, which DFT may not use (12 atoms): 10 s on 4 vCPUs (AMD EPYC).", "r²SCAN single point, 19 runs (12 atoms): from 13 s (192 k-points, light settings) to 50 s (192 k-points, spin-polarised, light settings) on 4 vCPUs (AMD EPYC), summing to 11 min.", "r²SCAN single point, 2 runs (spin-polarised): 20 s (24 atoms, 96 k-points, light settings) and 22 s (12 atoms, 540 k-points) on 16 vCPUs (AMD EPYC).", "r²SCAN relaxation, 4 runs (12 atoms): from 14 s (270 k-points, 5 steps) to 38 s (540 k-points, spin-polarised, 5 steps) on 16 vCPUs (AMD EPYC), summing to 98 s.", "r²SCAN single point (12 atoms, 192 k-points, spin-polarised, light settings): 74 s on 4 vCPUs (AMD EPYC).", "r²SCAN single point with band energies (12 atoms, 320 k-points, bands at 244 k-points): 13 s on 16 vCPUs (AMD EPYC).", "Together these used 90 vCPU-minutes."]}}